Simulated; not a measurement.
{"formula": "Np2BrCl5", "space_group": "Pm", "property": "refractive index and optical absorption", "method": {"name": "r²SCAN+rVV10 by independent particles, moved to HSE06's gap, without excitons, local fields, phonons or spin–orbit coupling", "program": "dft", "known_error": "We have no test on magnets, and in our tests on 54 other crystals with direct gaps over 1.2 eV, it missed the refractive index measured below the gap by 3% on average."}, "notes": ["Spin–orbit coupling, which is left out, splits a partly filled f shell, and may change the gap and this spectrum markedly.", "The onsets share the error of HSE06's gap. We have no test on such magnets, and in our tests on four magnetic dioxides of actinides HSE06 missed the measured gap by 0.3 eV on average.", "The remaining notes are on the crystal's structure and ground state.", "A partly filled 5f shell has several states in r²SCAN, and a calculation can end in one that is up to 0.1 eV per atom above the lowest, with another gap and another ranking of the magnetic orders.", "The ground state's moments on neptunium are the spins alone, without the orbital moments that spin–orbit coupling brings. The real moments on neptunium, and their order, may be quite different, or they may vanish.", "r²SCAN puts the filled 5f levels of neptunium too high and the empty ones too low, so the real gap may be much wider than r²SCAN's, as it was by 1.5 to 2 eV in our tests of three dioxides.", "With spin–orbit coupling a gap in r²SCAN+rVV10 is usually too narrow, so it needn't be nearer the real one than the gap without.", "r²SCAN+rVV10 can choose the wrong magnetic order, or give one to a crystal that really has none."], "caution": "The crystal's structure or ground state is in some doubt; see the notes after the results.", "values": {"refractive_index_at_long_wavelengths": 1.94, "electronic_permittivity": 3.78, "refractive_index_at_589_nm": 1.98, "refractive_index_at_589_nm_by_polarisation": {"at 3° from a": 1.96, "nearly perpendicular to the ab plane": 1.97, "along b": 2.02}, "birefringence_at_long_wavelengths": 0.053, "birefringence_at_589_nm": 0.059, "abbe_number": 34, "onset_of_direct_absorption_at_1_per_μm_eV": 3.76, "onset_above_band_gap_eV": 0.03, "onset_of_direct_absorption_at_10_per_μm_eV": 5.48, "direct_absorption_at_589_nm_per_μm": 0, "efficiency_of_an_ideal_solar_cell_0.5_μm_thick_by_direct_absorption_percent": 0.4}, "structure": {"cell": {"a": 7.347, "b": 4.29, "c": 7.495, "beta": 118.56}, "sites": [["Np", "1a", 0, 0, 0], ["Np", "1b", 0.336, 0.5, 0.6676], ["Br", "1a", 0.3926, 0, 0.4114], ["Cl", "1a", 0.0577, 0, 0.6343], ["Cl", "1a", 0.5805, 0, 0.9433], ["Cl", "1b", 0.2759, 0.5, 0.0196], ["Cl", "1b", 0.7626, 0.5, 0.7331], ["Cl", "1b", 0.9741, 0.5, 0.2512]], "relaxed_in": "r²SCAN+rVV10", "starting_structure": "a calculated one from the Open Quantum Materials Database"}, "ground_state": {"method": "r²SCAN+rVV10", "program": "dft", "energy_above_hull_meV_per_atom": 2, "magnetic_order": "antiferromagnetic"}, "notes_on_the_results": {"notes": ["Every transition is moved up by 1.77 eV, which makes the least direct gap 3.76 eV, as in HSE06. The band gap in HSE06 is 3.73 eV, and without phonons nothing is absorbed between the two.", "The transition across r²SCAN+rVV10's least direct gap is forbidden or nearly so: its Kane energy 2|p|²/m is under 0.01 eV. No transition at that point up to 3.0 eV higher has a mean Kane energy of 1 eV.", "The polarisations' onsets lie close together: their spread, from where one reaches 1 per μm to where all do, is 0.02 eV.", "Up to 11 eV, the mean ε₂, smoothed by 0.1 eV, has peaks of 0.52 at 3.9 eV, 0.45 at 4.8 eV, 2.4 at 6.7 eV and 6.7 at 10.0 eV.", "In a magnet one shift for all transitions is crude, and those within an ion's own shell, which colour many such crystals, are missing. Its magnetic order, with its orbitals, has less symmetry than the given structure, and so adds to any difference between polarisations. Domains, or warmth, would average that part out. With Np, spin–orbit coupling could lower the edge by anything from almost nothing to about 1.2 eV, and no value from this spectrum is corrected for that. If p, d or f levels of Np form a band edge, spin–orbit coupling mixes them, which can brighten a weak or forbidden transition, though not one that parity forbids. r²SCAN+rVV10 misplaces the f levels of Np, so the transitions from or to them are unreliable.", "The remaining notes are on the crystal's structure and ground state.", "In its magnetic order, a distortion shifts atoms by up to 0.04 Å, which is averaged out in the structure that is given."]}, "run_times": {"this_property": ["HSE06 single point with band energies, 2 runs (16 atoms, 3×3×3 k-mesh, bands at 8 k-points, spin-polarised): 14 to 30 min each on 16 vCPUs.", "PBEsol+U single point, 2 runs (16 atoms, 8 k-points, spin-polarised): 32 s to 4.0 min each on 4 vCPUs (Intel Xeon).", "PBEsol+U search for the lowest filling of the orbitals (16 atoms, 8 k-points, spin-polarised, light settings): 4.5 min on 4 vCPUs (Intel Xeon).", "r²SCAN+rVV10 single point with independent-particle optics, 2 runs (16 atoms, 96 k-points, spin-polarised): 15 min (1 k-point for the optics, 77 empty bands) and 37 min (123 empty bands, k·p interpolation between the k-points) on 16 vCPUs (Intel Xeon).", "Together these used 26 vCPU-hours."]}}